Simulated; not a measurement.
{"formula": "NbRhGe", "space_group": "F-43m", "property": "piezoelectric response", "method": {"name": "r²SCAN, from the Berry phases and stresses of strained cells, the Born charges and the vibrations at Γ, at 0 K", "program": "dft", "known_error": "In our tests of r²SCAN on three crystals like wurtzite, d₃₃ was 2 to 20% from the measured one, and a soft crystal's coefficients, or those whose electrons' and atoms' parts largely cancel, can be much further off."}, "notes": ["The coefficients are the independent ones of one domain, in Voigt's notation, with x along a and y in the plane of a and b. e is for a held strain, and d for a free crystal. Both change sign in the inverted crystal.", "The remaining notes are on the crystal's structure and ground state.", "In an intermetallic compound, boride, carbide or silicide of a transition metal, the gap in r²SCAN can be too wide as well as too narrow."], "caution": "Some of these results are doubtful; see the notes after them.", "values": {"largest_longitudinal_e_C_per_m2": 0.14, "largest_longitudinal_d_pC_per_N": 0.7, "largest_shear_d_pC_per_N": 1.3, "size_of_hydrostatic_d_pC_per_N": 0.0, "largest_longitudinal_g_mV_m_per_N": 2.8, "largest_thickness_coupling_k2_percent": 0.0, "largest_shear_thickness_coupling_k2_percent": 0.1, "largest_clamped_film_e31f_C_per_m2": 0.13, "largest_harvesting_figure_GPa": 0.06, "e_C_per_m2": {"e14": -0.12}, "d_pC_per_N": {"d14": -1.3}, "elastic_constants_GPa": {"C11": 265, "C12": 152, "C44": 94.7}}, "structure": {"cell": {"a": 5.94}, "sites": [["Nb", "4a", 0, 0, 0], ["Rh", "4c", 0.25, 0.25, 0.25], ["Ge", "4b", 0.5, 0.5, 0.5]], "relaxed_in": "r²SCAN", "starting_structure": "a guess, made by putting other elements into a known structure and scaling its cell"}, "ground_state": {"method": "r²SCAN", "program": "dft", "energy_above_hull_meV_per_atom": 7, "magnetic_order": "none"}, "notes_on_the_results": {"notes": ["The longitudinal e is largest in size along [111], at −0.14 C/m². Of that, −0.53 comes from the electrons with the atoms held, and +0.39 from the atoms' shifts, to which the vibration at 201 cm⁻¹ (65% Ge and 33% Nb, by kinetic energy) gives +0.20.", "A plate's most nearly longitudinal thickness vibration has a coupling k² of under 0.1%, however the plate is cut. A shear thickness vibration's k² is up to 0.1%, with the normal along [110]. Its motion is along (x, y, z) = (0.00, 0.00, 1.00), with an e of 0.12 C/m² in size and a stiffness at zero field of 94.7 GPa. The static permittivity along that normal is 29.2.", "In a film that its substrate holds in the plane, the transverse coefficient e₃₁,f, which is the charge on its faces for a stretch in the plane, is up to 0.13 C/m² in size, with the film's normal along (x, y, z) = (0.54, 0.54, 0.65). With that normal, e₃₁,f is +0.13 C/m² for a stretch along (x, y, z) = (0.71, −0.71, 0.00), against +0.12 for one across that. Of the +0.13, +0.48 comes from the electrons with the atoms held, and −0.35 from the atoms' shifts, to which the vibration at 201 cm⁻¹ (65% Ge and 33% Nb, by kinetic energy) gives −0.19. The harvesting figure e₃₁,f²/ε is up to 0.06 GPa, with the normal along (x, y, z) = (0.54, 0.54, 0.65), where the film's relative permittivity is 29.2.", "In size, the largest longitudinal d is 0.7 pC/N, along [111]. The largest voltage coefficient g of a plate with electrodes on its faces, which is d over the free crystal's permittivity, both along its normal, is 2.8 mV m/N, along [111]. The largest shear coefficient of any cut is 1.3 pC/N in size, with the field along [001], and the shear in the plane normal to the field. The crystal isn't polar, so an equal pressure on all sides gives no polarisation.", "The electrons' and the atoms' parts largely cancel, so e and the figures that follow from it are rough.", "The remaining notes are on the crystal's structure and ground state.", "The crystal lies 7 meV per atom above another structure of this formula, one from the Materials Project in space group Pnma."]}, "run_times": {"this_property": ["r²SCAN DFPT Γ-point phonons, permittivity and Born charges with their ground state (3 atoms, 432 k-points, 1,024-point k-mesh for the density and further k-points of its own for the field's response): 32 s on 4 vCPUs (Intel Xeon).", "r²SCAN single point with Berry-phase polarisation, 3 runs (3 atoms, 8×8×8 k-mesh): 7 to 12 s each on 4 vCPUs (Intel Xeon), summing to 31 s.", "Together these used 4.2 vCPU-minutes."]}}